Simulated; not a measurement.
{"material": "amorphous SiO₂/largely crystalline HfO₂ with an oxide layer of 75% P and 25% Ti", "family": "dipole layers between amorphous silica and largely crystalline hafnia", "design": {"dopant": "P", "codopant": "Ti", "share": 25}, "added_cations_1e14_per_cm2": {"P": 5.44, "Ti": 1.81}, "method": "Learned potentials made this structure. NEP89 quenched the two films, and PET-MAD relaxed them, and then, with every mass set to 25 u, melted the middle of the stack at 5000 K, held it at 3200 K for 4.5 ps, cooled it to 1400 K in 9 ps and then to 100 K, and relaxed it. r²SCAN at 500 eV (PAW, Γ point, dipole correction) then relaxed it for up to 12 steps, towards 0.12 eV/Å. Atoms tagged 0 stayed where the potentials put them, and those tagged 2 moved as one body. The undoped stacks' and crystalline oxides' values were calculated beforehand in the DFT code, with the same PAW files. A threshold shift is the vacuum step of a blank, which is the same stack with a layer of HfO₂, less this stack's. Each film's order is measured by the strongest Bragg peak of its outermost 12 cations, which is 1 in a perfect crystal. With only that many atoms, even a glass has a sizeable peak by chance. They are mostly atoms that are held during the melt, so either film can be less ordered nearer the layer. A cell counts only if a chain of bonds to oxygen joins the silica to the hafnia. By our own rule, a bond is within 1.25 times the sum of two covalent radii, or 3.1 Å for Ag, Cd, Hg, Tl, Pb, Bi and Po. This test wasn't applied to the blank's cells, or to those of the check against measurements. In trials with P alone, no chain of bonds joined the silica to the hafnia in 3 of 16 cells. The shift of such a cell is that of two separate faces with the oxide between them, and not of a bonded gate stack.", "check_against_measurements": "This method missed its check: for six elements, differences between mean shifts were 0.32 V off, where 0.25 was allowed and predicting no change gives 0.44. That supports a large change's direction, and not its size. The other quantities are unchecked. No measured shift was compared for P. Measured with Ti alone, in other stacks: about +0.25 V for 1 nm of its oxide (Maeng et al., Applied Physics Letters 96, 082905, 2010).", "limits": "There is no silicon channel, gate metal or fixed charge, and the layer was put at the interface by hand. The potentials have no explicit long-range electrostatics. PET-MAD's energies favour large dipoles more than r²SCAN's do, so it probably exaggerates differences between layers. The slab's free faces can set its gap. The melt's height is fixed by an assumed volume for each oxide, which the added thickness mostly repeats.", "zero_of_the_shifts": "The blank only adds HfO₂ to HfO₂, which should shift nothing, yet its vacuum step lies 0.26 ± 0.05 V from that of the stack with no layer, for an unknown cause. So the zero of these shifts is unsure by about that much, and those from the blank were mostly more negative than the measured ones.", "threshold_shift_of_all_cells_V": {"mean": -0.419, "standard_error": 0.09, "cells": 112, "mean_from_the_stack_with_no_layer": -0.178}, "r2SCAN": {"vacuum_step_hafnia_less_silica_eV": -2.012, "slab_gap_eV": 3.122, "highest_filled_state_shares": {"O": 0.93, "Si": 0.0, "Hf": 0.05, "P": 0.0, "Ti": 0.02}, "lowest_empty_state_shares": {"O": 0.19, "Si": 0.0, "Hf": 0.03, "P": 0.01, "Ti": 0.77}, "threshold_shift_V": 1.005, "largest_force_left_eV_per_angstrom": 0.713, "dopants": {"P": {"effective_coordination_number": 3.91, "oxygen_bond_angstrom": 1.538, "share_of_its_oxygens_on_Si": 0.05, "share_of_its_oxygens_on_Hf": 0.77}, "Ti": {"effective_coordination_number": 4.42, "oxygen_bond_angstrom": 1.894, "share_of_its_oxygens_on_Si": 0.0, "share_of_its_oxygens_on_Hf": 0.9}}, "strongest_Bragg_peak_of_the_outermost": {"Hf": 1.0, "Si": 0.54}, "fewest_bonds_to_cut_to_part_the_films": 2, "Si_O_Si_bridges": 47, "oxygens_on_one_Si": 2, "O_O_bonds": 0}, "structure_from_the_learned_potentials": {"cell_angstrom": [10.5, 10.5, 30.0], "elements": "O Si O Si O O O O O O Si O Si O O O O Si O Si O O O Si O O Si O O O O Si Si Si O O Si O Si O O O O O O O Si Si Si O Si O Si Si O Si O O O O Si O Si Si O O O O O O Si O O Hf O O Hf Hf Hf Hf O Hf O O Hf O Hf Hf Hf Hf O Hf O O O Hf O O Hf Hf O O O O O O O O O O O Hf Hf O O O O O Hf O Hf Hf O Hf Hf O O O Hf O O O O O O O Hf O O O O O O O P P P O P O O O O O O O P O O O Ti O Ti O O O O O O O P", "tags": "011100111010010010100100011001100000111000110001110100000111101111111011211212222112122221111221122112222122121211212221211211122221121111121211111111111111111111111111111", "positions_angstrom": [[3.092, 1.121, 7.606], [0.274, 8.722, 11.381], [5.283, 6.016, 9.829], [5.914, 9.161, 10.978], [2.183, 6.984, 5.815], [3.866, 6.94, 7.855], [1.68, 2.225, 9.59], [10.245, 8.23, 9.913], [2.739, 0.882, 11.597], [9.058, 6.115, 8.524], [2.828, 9.938, 10.835], [5.565, 9.463, 7.448], [1.804, 0.98, 8.571], [10.459, 5.752, 10.596], [3.583, 2.873, 5.792], [0.832, 9.074, 6.453], [8.863, 1.317, 10.11], [8.568, 6.41, 7.014], [2.082, 10.13, 9.403], [7.041, 9.083, 8.009], [3.903, 4.361, 8.089], [10.27, 7.632, 12.45], [1.005, 6.893, 8.126], [4.42, 4.039, 6.575], [9.868, 6.897, 6.124], [5.97, 7.716, 11.729], [6.871, 1.13, 12.823], [9.535, 0.22, 5.445], [8.294, 2.97, 8.074], [0.363, 2.135, 11.832], [4.361, 9.478, 10.64], [8.001, 0.454, 5.978], [0.483, 0.132, 6.18], [3.167, 1.306, 6.001], [6.786, 10.088, 5.24], [8.024, 4.979, 6.391], [2.724, 5.155, 11.625], [6.526, 5.104, 11.883], [6.838, 3.64, 11.325], [7.524, 7.674, 7.255], [7.779, 2.079, 5.799], [0.487, 0.898, 7.627], [6.856, 9.062, 9.634], [9.41, 5.325, 13.177], [7.997, 10.326, 7.507], [5.934, 3.531, 6.781], [3.774, 6.914, 6.211], [8.098, 2.673, 9.623], [1.872, 2.213, 11.212], [1.904, 8.804, 11.528], [7.532, 3.424, 6.723], [4.089, 5.809, 12.217], [3.947, 5.738, 8.962], [5.308, 9.598, 5.851], [4.627, 8.132, 5.499], [0.841, 7.464, 6.602], [4.285, 0.281, 5.433], [6.47, 2.951, 9.857], [6.436, 10.304, 12.016], [10.141, 10.152, 11.669], [9.59, 1.151, 11.584], [4.343, 5.45, 5.747], [10.355, 6.722, 9.301], [5.451, 6.218, 11.441], [8.446, 3.642, 10.93], [1.523, 5.653, 12.568], [2.686, 3.526, 11.668], [2.732, 5.639, 10.052], [8.484, 1.285, 12.769], [1.712, 0.873, 5.368], [10.477, 6.032, 12.224], [6.228, 2.515, 12.309], [3.773, 2.996, 22.753], [8.76, 4.754, 14.97], [2.98, 2.974, 18.66], [8.973, 8.242, 24.708], [1.668, 7.501, 17.504], [10.27, 2.991, 24.336], [2.359, 8.244, 23.235], [5.022, 2.992, 24.338], [6.494, 9.992, 22.946], [7.899, 4.842, 18.746], [10.056, 0.887, 19.464], [9.022, 6.49, 22.75], [9.141, 9.914, 20.645], [8.973, 1.244, 24.708], [10.27, 6.491, 24.336], [10.271, 9.99, 24.337], [7.607, 1.241, 23.232], [1.81, 1.358, 19.111], [10.488, 8.516, 20.99], [1.566, 4.49, 19.366], [5.943, 3.968, 18.751], [9.022, 9.99, 22.751], [3.724, 8.244, 24.711], [4.295, 4.05, 17.432], [0.933, 2.762, 20.238], [3.724, 4.748, 24.712], [2.358, 4.744, 23.236], [3.899, 6.352, 20.585], [3.761, 8.935, 14.602], [0.914, 4.742, 24.758], [3.724, 1.245, 24.71], [8.973, 4.743, 24.709], [1.245, 6.493, 22.947], [0.953, 6.565, 19.158], [9.024, 2.992, 22.75], [6.167, 8.241, 24.756], [8.074, 9.612, 18.917], [6.495, 2.991, 22.947], [1.417, 0.762, 17.158], [5.021, 9.991, 24.337], [8.327, 0.94, 18.004], [3.295, 8.276, 20.899], [6.166, 1.241, 24.759], [6.355, 1.136, 14.394], [1.244, 2.992, 22.949], [1.245, 9.994, 22.948], [7.608, 4.741, 23.232], [8.118, 1.192, 21.161], [2.357, 1.243, 23.236], [10.138, 6.639, 20.744], [8.517, 6.705, 19.587], [7.607, 8.242, 23.233], [4.173, 10.248, 20.763], [4.858, 4.577, 21.093], [5.258, 1.449, 20.803], [3.773, 9.993, 22.752], [5.021, 6.491, 24.336], [6.494, 6.491, 22.945], [3.773, 6.494, 22.752], [7.571, 4.116, 20.911], [5.412, 9.27, 19.073], [0.915, 8.242, 24.76], [9.937, 4.676, 20.05], [2.462, 0.715, 20.909], [9.392, 2.728, 20.601], [3.335, 5.572, 18.649], [2.23, 5.142, 21.137], [0.915, 1.241, 24.76], [5.753, 6.907, 20.082], [6.166, 4.74, 24.758], [7.612, 8.529, 21.14], [6.205, 0.945, 18.119], [0.56, 9.992, 17.032], [5.104, 10.434, 18.103], [6.646, 2.316, 15.4], [8.426, 2.792, 18.826], [1.193, 4.475, 16.229], [4.874, 10.043, 16.609], [0.798, 9.206, 18.381], [7.263, 3.486, 14.605], [9.618, 10.42, 16.789], [8.632, 4.782, 16.968], [7.78, 1.809, 16.275], [3.744, 0.371, 18.679], [4.345, 8.685, 15.9], [5.256, 5.53, 16.336], [0.708, 3.941, 17.581], [1.023, 8.905, 16.051], [5.852, 3.263, 20.639], [1.1, 6.043, 16.283], [7.032, 7.944, 19.487], [7.407, 6.314, 15.205], [5.374, 2.725, 16.127], [3.562, 7.984, 17.028], [2.678, 4.116, 16.066], [5.752, 7.949, 15.827], [0.223, 4.015, 15.154], [6.938, 6.761, 17.688], [6.364, 6.564, 16.277]]}, "structure_after_r2SCAN": {"cell_angstrom": [10.5, 10.5, 30.0], "elements": "O Si O Si O O O O O O Si O Si O O O O Si O Si O O O Si O O Si O O O O Si Si Si O O Si O Si O O O O O O O Si Si Si O Si O Si Si O Si O O O O Si O Si Si O O O O O O Si O O Hf O O Hf Hf Hf Hf O Hf O O Hf O Hf Hf Hf Hf O Hf O O O Hf O O Hf Hf O O O O O O O O O O O Hf Hf O O O O O Hf O Hf Hf O Hf Hf O O O Hf O O O O O O O Hf O O O O O O O P P P O P O O O O O O O P O O O Ti O Ti O O O O O O O P", "tags": "011100111010010010100100011001100000111000110001110100000111101111111011211212222112122221111221122112222122121211212221211211122221121111121211111111111111111111111111111", "positions_angstrom": [[3.092, 1.121, 7.606], [0.333, 8.632, 11.38], [5.322, 5.974, 9.788], [5.947, 9.126, 10.965], [2.183, 6.984, 5.815], [3.866, 6.94, 7.855], [1.712, 2.214, 9.6], [10.25, 8.169, 9.931], [2.801, 0.827, 11.574], [9.058, 6.115, 8.524], [2.86, 9.886, 10.801], [5.565, 9.463, 7.448], [1.804, 0.98, 8.571], [10.526, 5.686, 10.581], [3.583, 2.873, 5.792], [0.832, 9.074, 6.453], [9.03, 1.276, 10.045], [8.568, 6.41, 7.014], [2.095, 10.117, 9.388], [7.041, 9.083, 8.009], [3.903, 4.361, 8.089], [10.324, 7.528, 12.446], [1.005, 6.893, 8.126], [4.42, 4.039, 6.575], [9.868, 6.897, 6.124], [6.049, 7.668, 11.685], [7.007, 1.041, 12.832], [9.535, 0.22, 5.445], [8.294, 2.97, 8.074], [0.459, 2.084, 11.854], [4.392, 9.418, 10.637], [8.001, 0.454, 5.978], [0.483, 0.132, 6.18], [3.167, 1.306, 6.001], [6.786, 10.088, 5.24], [8.024, 4.979, 6.391], [2.839, 5.113, 11.623], [6.636, 5.048, 11.813], [6.964, 3.545, 11.382], [7.524, 7.674, 7.255], [7.779, 2.079, 5.799], [0.487, 0.898, 7.627], [6.884, 9.066, 9.627], [9.69, 5.081, 13.209], [7.997, 10.326, 7.507], [5.934, 3.531, 6.781], [3.774, 6.914, 6.211], [8.185, 2.602, 9.621], [1.956, 2.178, 11.213], [1.965, 8.722, 11.49], [7.532, 3.424, 6.723], [4.218, 5.738, 12.199], [3.947, 5.738, 8.962], [5.308, 9.598, 5.851], [4.627, 8.132, 5.499], [0.841, 7.464, 6.602], [4.285, 0.281, 5.433], [6.562, 2.738, 9.98], [6.466, 10.284, 11.986], [10.256, 10.085, 11.653], [9.721, 1.08, 11.529], [4.343, 5.45, 5.747], [10.371, 6.675, 9.301], [5.555, 6.161, 11.39], [8.549, 3.587, 10.908], [1.662, 5.654, 12.553], [2.785, 3.484, 11.659], [2.768, 5.636, 10.07], [8.603, 1.188, 12.686], [1.712, 0.873, 5.368], [10.602, 5.938, 12.211], [6.408, 2.505, 12.492], [4.585, 2.454, 22.873], [9.286, 4.423, 15.038], [3.644, 2.59, 18.755], [9.786, 7.701, 24.827], [2.565, 7.074, 17.911], [11.083, 2.449, 24.456], [3.171, 7.702, 23.355], [5.835, 2.45, 24.457], [7.306, 9.45, 23.065], [8.383, 4.177, 18.814], [10.783, 0.41, 19.572], [9.835, 5.949, 22.87], [9.944, 9.412, 20.762], [9.785, 0.703, 24.827], [11.082, 5.949, 24.455], [11.084, 9.449, 24.456], [8.42, 0.7, 23.352], [2.564, 0.864, 19.205], [11.298, 8.046, 21.062], [2.206, 4.092, 19.586], [6.484, 3.428, 18.974], [9.835, 9.449, 22.87], [4.537, 7.703, 24.831], [4.902, 3.638, 17.528], [1.642, 2.263, 20.286], [4.536, 4.206, 24.831], [3.17, 4.203, 23.356], [4.731, 5.817, 20.722], [4.24, 9.134, 15.078], [1.727, 4.2, 24.878], [4.536, 0.703, 24.83], [9.786, 4.202, 24.828], [2.058, 5.952, 23.066], [1.548, 6.136, 19.385], [9.836, 2.45, 22.869], [6.979, 7.699, 24.875], [8.861, 9.13, 19.034], [7.308, 2.449, 23.067], [2.229, 0.434, 17.162], [5.834, 9.449, 24.456], [9.136, 0.438, 18.081], [4.095, 7.729, 21.021], [6.978, 0.7, 24.878], [6.687, 0.861, 14.443], [2.057, 2.45, 23.068], [2.057, 9.452, 23.067], [8.421, 4.2, 23.352], [8.904, 0.684, 21.298], [3.17, 0.701, 23.356], [10.517, 6.259, 20.796], [9.137, 6.035, 19.355], [8.42, 7.7, 23.352], [4.89, 9.718, 20.89], [5.777, 4.164, 21.411], [5.987, 0.913, 21.08], [4.585, 9.451, 22.872], [5.834, 5.949, 24.456], [7.306, 5.95, 23.065], [4.586, 5.953, 22.871], [8.33, 3.527, 20.971], [6.251, 8.904, 19.378], [1.728, 7.7, 24.879], [10.811, 4.252, 20.61], [3.21, 0.231, 21.021], [10.138, 2.254, 20.723], [3.934, 5.285, 18.755], [3.192, 4.519, 21.254], [1.728, 0.699, 24.88], [6.533, 6.366, 19.981], [6.978, 4.199, 24.878], [8.661, 7.734, 21.177], [7.066, 0.598, 18.481], [1.474, 9.599, 17.193], [6.002, 10.055, 18.36], [7.246, 1.828, 15.536], [9.276, 2.345, 18.862], [1.831, 4.247, 16.42], [6.03, 9.549, 16.886], [1.898, 9.055, 18.637], [7.956, 2.974, 14.79], [10.493, 9.939, 16.981], [8.947, 4.362, 17.012], [8.314, 1.071, 16.302], [4.586, -0.025, 18.78], [5.011, 8.499, 16.121], [5.963, 5.209, 16.617], [1.306, 3.698, 17.75], [1.83, 8.372, 16.373], [6.548, 2.712, 20.911], [1.949, 5.792, 16.544], [7.8, 7.432, 19.399], [7.96, 5.991, 15.213], [6.075, 2.335, 16.378], [4.389, 7.759, 17.322], [3.274, 3.734, 16.204], [6.084, 7.472, 15.491], [0.801, 3.944, 15.33], [7.517, 6.991, 17.509], [6.92, 6.344, 16.256]]}, "notes_on_the_results": {"note": "This is one small cell. Its step scatters from cell to cell by 0.6 to 1.2 V, depending on the layer, so only the mean of many is a prediction. A state's shares are as the DFT code divides it among the atoms, and another division would give other shares. In 32 of the 112 cells in the mean, cutting 3 bonds or fewer would part the two films. The other 80 have a mean shift of −0.44 ± 0.11 V."}, "run_times": ["melt and quench of 2 cells with the learned potential PET-MAD, 64 runs (171 atoms): 2,286 to 6,537 s each on 4 vCPUs (AMD EPYC, Intel Xeon).", "r²SCAN relaxation, 127 runs (171 atoms): 95 to 1,172 s each on 16 vCPUs (AMD EPYC, Intel Xeon).", "HSE06 single point, 3 runs (171 atoms): 509 to 821 s each on 16 vCPUs (AMD EPYC, Intel Xeon)."]}